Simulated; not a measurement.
{"formula": "V5Cr3", "space_group": "P4/mmm", "property": "magnetic moments under pressure", "method": {"name": "r²SCAN, from cells of slightly less and more volume with the shape and atoms relaxed, at 0 K", "program": "dft", "known_error": "In our tests of r²SCAN on three strongly magnetic metals, the net moment's fall with pressure was within 12% of the measured one in two of them, but three times too small in YFe₂, and in 29 crystals whose d ln m/d ln V was 1 or more, another meta-GGA found no magnetic order in half, and typically differed by a factor of two in the rest."}, "notes": ["r²SCAN can give V, Cr or Mn moments that are too large, or that the real metal lacks, and may then make it far too soft. In one test, on ten metals in which a third or more of the atoms were of those elements and had at least 1 μB, three bulk moduli were 24 to 43% below the measured ones, and the rest within 18%.", "The remaining notes are on the crystal's structure and ground state.", "r²SCAN puts the magnetic metals Cr, Fe and Co too low in energy beside many of their compounds, so one that has been made can seem unstable, most of all where that element is among its competing phases.", "r²SCAN can give a metal moments that are too large, or that the real one lacks, and can choose the wrong order."], "structure": {"cell": {"a": 2.926, "c": 11.807}, "sites": [["V", "1a", 0, 0, 0], ["V", "2g", 0, 0, 0.2452], ["V", "2h", 0.5, 0.5, 0.3784], ["Cr", "1b", 0, 0, 0.5], ["Cr", "2h", 0.5, 0.5, 0.1249]], "relaxed_in": "r²SCAN", "starting_structure": "a calculated one from the Open Quantum Materials Database"}, "values": {"log_moment_slope_with_log_volume": 7.66, "hydrostatic_bulk_modulus_GPa": 165}, "ground_state": {"method": "r²SCAN", "program": "dft", "energy_above_hull_meV_per_atom": 20, "magnetic_order": "ferrimagnetic"}, "notes_on_the_results": {"notes": ["With 2% less and more volume (steps of 0.02 in ln V), and the shape and atoms relaxed, in the same magnetic order, the pressure changes by +3.51 and −3.09 GPa, which is a bulk modulus of 165 GPa. Each 1% of volume changes a by 0.33% and c by 0.34%.", "The integral of the spin density's size, which is 0.79 μB per atom, changes by −14.93% when squeezed and by +15.70% when stretched, so d ln m/d ln V is 7.66. The net moment changes by −0.025 and −0.019 μB per formula unit."]}, "run_times": {"this_property": ["r²SCAN relaxation in a fixed cell, 7 runs (8 atoms, 864 k-points, spin-polarised): from 17 s (2 steps) to 26 s (4 steps) on 16 vCPUs (AMD EPYC), summing to 2.5 min."]}}